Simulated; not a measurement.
{"conductor": "TiSi2 (C54)", "space_group": "Fddd", "boundary": "(011) twin boundary", "disorientation_deg": 88, "guest": "B in place of Si", "series": ["The resistance that guests add to the (011) twin boundary of TiSi2 (C54)", "The resistance that B adds to conductors' grain boundaries"], "method": "Landauer transmission at zero bias between two semi-infinite perfect crystals, from plane-wave PAW DFT in our DFT code, in r²SCAN, PBEsol and LAK (the meta-GGA of Lebeda, Aschebrock and Kümmel), all on one structure. The junction's potential comes from a slab of 98 atoms, with about 15 Å or more of each crystal, k-points that span 38 Å or more, a Gaussian smearing of 0.1 eV and no search for lower electronic states. Each crystal's potential comes from a bulk run of its own. The plane waves fade out smoothly around 360 eV in r²SCAN, 330 eV in PBEsol and 570 eV in LAK. The conductance per area, G, is averaged over the electrons' energies at 300 K, with the atoms at rest, and is summed over 1,833 inequivalent k-points in r²SCAN, which the program refined. With G₁ and G₂ the perfect crystals' ballistic conductances, the specific resistance is 1/G − (1/G₁ + 1/G₂)/2, a formula that takes the arriving electrons' directions to be randomised. 1 fΩ m² is 10⁻¹⁵ Ω m². Those sizes and methods are of the cell with 3.53 guests per nm². The clean boundary has the same cutoffs, in its own repeat.", "structure_found_by": "The clean boundary is flat, ordered and at 0 K. 1,394 trials on interatomic potentials, ranked by the learned potential PET-MAD, proposed its forms, at the crystal's own composition. r²SCAN relaxed the best in a periodic bicrystal, whose boundaries are about 12 Å apart, and this is the lowest that ended soundly, or the simplest that ties with it. It was then set between two perfect crystals at r²SCAN's lattice, which were held at the offset of that bicrystal's grains, and r²SCAN relaxed the 19 Å between them again, in a slab with about 7 Å or more of each. At 0.88 guests per nm², a learned potential proposed the guest's sites, r²SCAN relaxed 5 of them, and the lowest sound one was taken. Each denser cell starts from that site in a smaller repeat, with no new search, so it needn't be the lowest form at its coverage, and whether it would form wasn't calculated. Every cell was relaxed as a bicrystal with guests at one of its two boundaries, whose grains could part and slide, and then between perfect crystals as the clean one was. The guests are an ordered array, and not a random one. The dilute guest had no moment over 0.1 μB, so no cell has spin.", "tests": "On 15 ordered grain boundaries in 11 conductors, 25 Å of each crystal in the slab changed the resistance by at most 0.5%. Relaxing a region about 10 Å thicker around each of those boundaries changed its resistance by at most 2%. As a second code, SIESTA with TBtrans repeated 200 of our smaller ordered boundaries in PBEsol, on the same structures and by the same formula. Of those, 95 had a guest, and 183 were drawn at random. It gave no result on 2 more. Our DFT code's whole resistance differed from SIESTA's by a median 1.3%, and by at most 20%. In seven null tests, in which the guest was the host's own atom in a shaken supercell, the resistance came within 1.5% of the clean boundary's, and our margin for a real change is twice that. Without the refined run, what the guests add in the main method moved by a median 0.2% of the clean boundary's resistance, and by at most 3%, in 51 cells of 19 cases. A null test at copper's coherent twin was then 3.6% off, so without that run the margin is 7% at a boundary that reflects under a tenth.", "lab_check": "We found no usable measurement of what a known amount of an impurity adds to a boundary's resistance. On elemental metals' clean boundaries this method missed its lab check, as in earlier studies, since real polycrystals resisted up to several times as much.", "the_dilute_site": {"about": "In r²SCAN, PBEsol and RPBE, on r²SCAN's structures, scaled to each method's lattice, at a fixed length and at 0 K. A negative energy favours the boundary over the guest's lowest such site in the bulk. In 20 tests, twice the area moved such an energy by about 0.04 eV on average (3 to 6% of the mean size), and by 0.2 eV at most. The lab check above isn't of these energies.", "sort": "in place of Si", "distance_from_the_boundary's_plane_A": 1.11}, "by_coverage": [{"guests_per_nm2": 0.88, "guests'_spacing_along_their_rows_and_between_those_A": [11.2, 10.1], "doubts": ["Some of these results are doubtful; see the notes after them."], "results": {"r²SCAN": {"specific_resistance_fOhm_m2": 0.813, "conductance_per_fOhm_m2": 0.4084, "perfect_crystal's_ballistic_conductance_per_fOhm_m2": 0.611, "percent_of_channels_reflected": 33.2, "program's_estimate_of_the_k_sum's_error_in_the_conductance_percent": 0.8}, "PBEsol": {"specific_resistance_fOhm_m2": 0.766, "conductance_per_fOhm_m2": 0.4162, "perfect_crystal's_ballistic_conductance_per_fOhm_m2": 0.611, "percent_of_channels_reflected": 31.9, "program's_estimate_of_the_k_sum's_error_in_the_conductance_percent": 0.8}, "LAK": {"specific_resistance_fOhm_m2": 0.8, "conductance_per_fOhm_m2": 0.4123, "perfect_crystal's_ballistic_conductance_per_fOhm_m2": 0.615, "percent_of_channels_reflected": 33.0, "program's_estimate_of_the_k_sum's_error_in_the_conductance_percent": 0.7}}, "clean_boundary's_specific_resistance_fOhm_m2": {"r²SCAN": 0.827, "PBEsol": 0.783, "LAK": 0.814}, "added_resistance_fOhm_m2": {"r²SCAN": -0.014, "PBEsol": -0.018, "LAK": -0.014}, "added_as_percent_of_the_clean": {"r²SCAN": -2, "PBEsol": -2, "LAK": -2}, "agreement": "The change is within our margin of 3% in every method.", "in_r²SCAN": {"guest's_neighbours_within_1.25_times_its_shortest_bonds_A": {"Si": [2.07, 2.25, 2.62], "Ti": [2.42, 2.52, 2.64]}, "widening_over_the_clean_boundary_A": -0.04, "grains'_slide_from_the_start_A": 0.01, "largest_change_in_a_distance_under_3.5_A_from_the_start_A": 0.01, "guest's_Bader_charge_e": -1.16}, "notes_on_the_results": {"doubts": ["In r²SCAN and PBEsol and LAK this cell or the clean one lacks the second, refined self-consistent run, so their difference is less sure."]}}, {"guests_per_nm2": 3.53, "guests'_spacing_along_their_rows_and_between_those_A": [4.8, 5.9], "doubts": ["Some of these results are doubtful; see the notes after them."], "results": {"r²SCAN": {"specific_resistance_fOhm_m2": 0.842, "conductance_per_fOhm_m2": 0.4036, "perfect_crystal's_ballistic_conductance_per_fOhm_m2": 0.611, "percent_of_channels_reflected": 34.0, "program's_estimate_of_the_k_sum's_error_in_the_conductance_percent": 0.6}, "PBEsol": {"specific_resistance_fOhm_m2": 0.799, "conductance_per_fOhm_m2": 0.4107, "perfect_crystal's_ballistic_conductance_per_fOhm_m2": 0.611, "percent_of_channels_reflected": 32.8, "program's_estimate_of_the_k_sum's_error_in_the_conductance_percent": 0.6}, "LAK": {"specific_resistance_fOhm_m2": 0.829, "conductance_per_fOhm_m2": 0.4075, "perfect_crystal's_ballistic_conductance_per_fOhm_m2": 0.615, "percent_of_channels_reflected": 33.8, "program's_estimate_of_the_k_sum's_error_in_the_conductance_percent": 0.6}}, "clean_boundary's_specific_resistance_fOhm_m2": {"r²SCAN": 0.827, "PBEsol": 0.783, "LAK": 0.814}, "added_resistance_fOhm_m2": {"r²SCAN": 0.015, "PBEsol": 0.015, "LAK": 0.014}, "added_as_percent_of_the_clean": {"r²SCAN": 2, "PBEsol": 2, "LAK": 2}, "agreement": "The change is within our margin of 3% in every method.", "in_r²SCAN": {"guest's_neighbours_within_1.25_times_its_shortest_bonds_A": {"Si": [2.06, 2.26, 2.67], "Ti": [2.39, 2.5, 2.62]}, "widening_over_the_clean_boundary_A": -0.15, "grains'_slide_from_the_start_A": 0.07, "largest_change_in_a_distance_under_3.5_A_from_the_start_A": 0.16, "guest's_Bader_charge_e": -1.17}, "notes_on_the_results": {"doubts": ["In r²SCAN and PBEsol and LAK this cell or the clean one lacks the second, refined self-consistent run, so their difference is less sure."]}}], "the_boundary": {"about": "In r²SCAN, for the clean boundary in the periodic bicrystal. A bond joins unlike atoms within 3.47 Å. An atom is disturbed if its neighbours lie, as a root mean square, over a tenth of the shortest bond from their places in either grain.", "lattice_constants_A": [4.779, 8.228, 8.521], "energy_J_m2": 0.273, "excess_volume_A3_per_A2": 0.12, "repeat's_area_A2": 28.3, "the_boundary's_plane_is": "a mirror", "disturbed_atoms_per_nm2": 35.3, "net_bonds_missing_per_nm2": 0.0, "shortest_distances_A": {"bicrystal": {"Si–Si": 2.31, "Si–Ti": 2.48, "Ti–Ti": 3.18}, "bulk": {"Si–Si": 2.52, "Si–Ti": 2.55, "Ti–Ti": 3.19}}}, "structure_at_3.53_guests_per_nm2": {"guest's_place_among_the_atoms_between_counted_from_0": 17, "repeat_in_the_plane_A": [[4.7789, 0.0, 0.0], [0.0, 5.9227, 0.0]], "lower_crystal": {"fills_the_heights_below_A": 2.542, "vectors_A": [[-4.7789, 0.0, 0.0], [0.0, -5.9227, 0.0], [2.3894, 2.8576, 2.9596]], "atoms_A": [["Ti", 4.187, 1.481, 5.982], ["Ti", 2.992, 1.585, 3.023], ["Si", 1.797, 0.76, -0.899], ["Si", 1.797, 2.617, 1.025], ["Si", 2.992, -0.344, 1.025], ["Si", 2.992, 3.514, 5.02]]}, "atoms_between_A": [["Ti", 1.796, 4.544, 3.024], ["Ti", 2.993, 1.583, 3.022], ["Si", 4.183, 5.474, 3.986], ["Si", 0.604, 2.512, 3.986], ["Si", 2.993, 3.508, 5.023], ["Si", 1.799, 0.55, 5.021], ["Ti", 0.604, 4.44, 5.969], ["Ti", 4.19, 1.474, 5.979], ["Si", 2.987, 5.372, 6.949], ["Si", 1.786, 2.398, 6.952], ["Si", 4.202, 3.418, 7.95], ["Si", 0.575, 0.428, 7.996], ["Ti", 1.797, 4.307, 8.952], ["Ti", 3.003, 1.428, 8.953], ["Si", 0.577, 2.36, 9.944], ["Si", 4.042, 5.169, 9.972], ["Si", 1.684, 0.325, 10.703], ["B", 3.006, 3.325, 10.764], ["Ti", 4.056, 1.315, 11.821], ["Ti", 0.627, 4.223, 11.847], ["Si", 2.95, 3.364, 12.826], ["Si", 1.723, 0.35, 12.995], ["Si", 0.551, 2.359, 13.796], ["Si", 4.13, 5.306, 13.807], ["Ti", 2.963, 1.449, 14.818], ["Ti", 1.751, 4.38, 14.821], ["Si", 4.153, 3.467, 15.775], ["Si", 0.554, 0.493, 15.779], ["Si", 1.752, 2.453, 16.813], ["Si", 2.952, 5.417, 16.815], ["Ti", 4.147, 1.529, 17.774], ["Ti", 0.56, 4.489, 17.775], ["Si", 2.951, 3.56, 18.733], ["Si", 1.754, 0.598, 18.736], ["Si", 4.144, 5.524, 19.769], ["Si", 0.561, 2.563, 19.768], ["Ti", 2.952, 1.633, 20.732], ["Ti", 1.755, 4.595, 20.731]], "upper_crystal": {"fills_the_heights_above_A": 21.212, "vectors_A": [[4.7789, 0.0, 0.0], [0.0, 5.9227, 0.0], [-2.3894, -2.8576, 2.9596]], "atoms_A": [["Ti", 0.561, 4.493, 17.772], ["Ti", 1.756, 4.39, 14.812], ["Si", 2.95, 5.215, 10.891], ["Si", 2.95, 3.357, 12.815], ["Si", 1.756, 6.318, 12.815], ["Si", 1.756, 2.461, 16.81]]}}, "run_times": ["r²SCAN relaxation between two leads, in our DFT code (66 atoms): 9 s on one H200.", "r²SCAN relaxation of a bicrystal and its third vector, in our DFT code (192 atoms): 384 s on 32 vCPUs (Intel Xeon).", "r²SCAN relaxation of a bicrystal and its third vector, in our DFT code (192 atoms): 12 s on one H200.", "r²SCAN relaxation between two leads, in our DFT code, 2 runs (66 to 264 atoms): 45 to 235 s each on 32 vCPUs (AMD EPYC).", "r²SCAN transmission in our DFT code (392 atoms): 620 s on one H100.", "PBEsol transmission in our DFT code (392 atoms): 610 s on one H100.", "LAK transmission in our DFT code (392 atoms): 955 s on one H100.", "r²SCAN transmission in our DFT code, 2 runs (98 atoms): 1,299 to 3,119 s each on 32 vCPUs (Intel Xeon).", "PBEsol transmission in our DFT code, 2 runs (98 atoms): 476 to 708 s each on 32 vCPUs (AMD EPYC, Intel Xeon).", "LAK transmission in our DFT code, 2 runs (98 atoms): 1,428 to 1,517 s each on 32 vCPUs (AMD EPYC, Intel Xeon).", "r²SCAN relaxation of a bicrystal and its third vector, in our DFT code, 2 runs (48 atoms): 20 to 32 s each on 16 vCPUs (AMD EPYC)."]}